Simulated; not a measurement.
{"formula": "In4As3P", "space_group": "P-43m", "property": "point defect", "of": {"defect": "O on As's site"}, "method": {"name": "r²SCAN+rVV10 supercell at one k-point, searched from several starting structures in PBEsol, corrected for its size, and set against HSE06's band edges, with the energies of the states that are stable or nearly so from a larger supercell of 96 atoms", "program": "VASP 6.6.1, with our DFT code for the band edges and the permittivity, and pydefect 0.10.1 for the correction", "known_error": "Twenty donors' levels were 0.15 eV from measured ones on average, but the seven deeper than 0.1 eV were 0.4 off and the worst 1.4; formation energies were 0.5 eV off for Schottky and Frenkel pairs, nearly all in halides, and a like calculation of neutral oxygen vacancies was 0.8 eV off; those tests had no larger supercell."}, "notes": ["O₂ is taken as no richer than at 1000 K and 1 bar, and all else is at 0 K."], "caution": "Some of these results are doubtful; see the notes after them.", "values": {"host_band_gap_eV": 0.65, "stable_charges": [1, 0], "transition_levels": [{"charges": "+1/0", "above_valence_band_eV": 0.65, "below_conduction_band_eV": 0.0, "kind": "shallow donor"}], "formation_energy_with_fermi_level_at_valence_band_top_eV": {"+1": 1.15, "0": 1.8, "-1": 3.04}, "formation_energy_with_fermi_level_in_mid_gap_eV": 1.48, "growth_for_these_energies": {"favours_the_defect": "most", "chemical_potentials_from_elements_at_0_K_eV": {"O": -3.3, "As": -0.72}, "in_equilibrium_with": ["elemental In", "solid InAs from the Materials Project", "solid InP from the Materials Project", "solid In₂O(PO₄) from the Materials Project"]}}, "structure": {"cell": {"a": 6.032}, "sites": [["In", "4e", 0.246, 0.246, 0.246], ["As", "3c", 0, 0.5, 0.5], ["P", "1a", 0, 0, 0]], "relaxed_in": "r²SCAN+rVV10", "starting_structure": "an ordered model of a disordered alloy, made by putting other elements into a structure from the Materials Project or the Crystallography Open Database and relaxing it with the learned potential PET-OMat"}, "ground_state": {"method": "r²SCAN+rVV10", "program": "our DFT code", "energy_above_hull_meV_per_atom": 3, "magnetic_order": "none"}, "notes_on_the_results": {"notes": ["Charges from +1 to −1 were calculated, in a supercell of 48 atoms whose images lie 10.4 Å apart. There, at one mean-value k-point, away from Γ, VASP relaxed ten defect structures with PBEsol, and then, with r²SCAN+rVV10, the best at each charge that the defect held. A relaxation stops, often at its first step in the second functional, once it is predicted to gain under 4 meV more in the first or 8 meV in the second, and that gain is counted. One that runs out of steps may have up to 50 meV left. The size correction (after Kumagai and Oba) uses a static permittivity of 13.9, from our DFT code's perturbation theory with r²SCAN. That functional gives this crystal a direct gap of only 0.37 eV, so the permittivity is a rough one, from a coarse k-mesh that avoids the points of high symmetry.", "Aligned by the mean electrostatic potential, HSE06's valence-band top lies 0.16 eV below r²SCAN+rVV10's, and its conduction-band bottom 0.14 eV above r²SCAN+rVV10's, whose gap is 0.35 eV with the supercell's settings. Unless it is said below, a deep level stays put while those edges move, so its depth changes by that edge's shift.", "With r²SCAN+rVV10, VASP also relaxed the states that are stable or nearly so in a larger supercell, of 96 atoms whose images lie 14.8 Å apart, and corrected them likewise. That changed their energies by 0.00 eV at +1 and −0.13 eV at 0. The results include those changes, while the structures and any other state's energy are the first cell's. Counting from the valence-band top, the first cell alone gave (+1/0) shallow, under 0.01 eV from the conduction-band bottom by a hydrogen-like model.", "The level (+1/0) is shallow: no deeper state of its electron was found by a search that began in PBEsol, and a hydrogen-like model with a calculated band mass of 0.056 free-electron masses binds it by under 0.01 eV. No negative state was found to be stable in the gap (though the crossing (+1/−1) lies only 0.29 eV inside the conduction band).", "At a charge of +1, it has 4 In at 2.34 Å, where As had 4 In at 2.63 Å.", "At a charge of −1 it or the atoms near it can rearrange, but the best such structure that was found misses being stable by 0.59 eV where it comes nearest: it has 4 In at 2.16 to 2.53 Å, where As had 4 In at 2.63 Å, and lies 0.6 Å off the site.", "These energies put the crystal 3 meV per atom above its competing phases of other formulas, which is within the functional's error, so it is taken as level with them, which narrows the chemical potentials' range or fixes them.", "With so narrow a gap in r²SCAN the bands are far from parabolic, so the band mass is rough, and so is a shallow level's depth. Only the nearest neighbours are listed, so longer bonds may be left out.", "Another form of this crystal is 1 meV per atom lower, so this one may be unstable to a distortion that this supercell can't hold.", "The remaining notes are on the crystal's structure and ground state.", "In r²SCAN+rVV10, a gap as narrow as this crystal's is often half the real one, or less."]}, "run_times": {"this_property": ["Our DFT code, r²SCAN single point, 2 runs (8 atoms): 6 s (54 k-points) and 9 s (256 k-points) on 4 vCPUs (AMD EPYC).", "Our DFT code, r²SCAN single point with band energies, 4 runs (8 atoms, 5×5×5 k-mesh): from 6 s (bands at 2 k-points) to 11 s (bands at 4 k-points) on 4 vCPUs (AMD EPYC), summing to 37 s.", "Our DFT code, HSE06 single point with band energies (8 atoms, 5×5×5 k-mesh, bands at 2 k-points): 53 s on 16 vCPUs (AMD EPYC).", "Our DFT code, r²SCAN DFPT permittivity and Born charges with their ground state (8 atoms, 54 k-points): 2.2 min on 4 vCPUs (AMD EPYC).", "Our DFT code, r²SCAN DFPT Γ-point phonons with their ground state (8 atoms, 54 k-points): 11 min on 4 vCPUs (AMD EPYC).", "pydefect, finite-size charge corrections, 10 runs: 1 to 2 s each on 4 vCPUs, summing to 18 s.", "Its runs, timed or not, include those on the perfect crystal, and any on an element, but not those behind its hull of competing phases."]}}